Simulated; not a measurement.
{"series": "Capture at the (+2/+1) level of Ga_In in bixbyite In₂O₃, alone and with a neighbouring defect", "what_changes": "the neighbour", "about": "These values are gathered from the members' own records, and the series may have further members that aren't given here. A pair of members is compared in the methods that have both. The methods disagree on it if two put it in opposite orders, each by more than any stated margin, and it's otherwise too close to tell if one is within that margin. Signs are counted likewise. A percentage is null where the mean size is within the margin. Agreement between methods doesn't show that they're right.", "quantities": [{"quantity": "the level above the valence band, in eV", "methods_and_checks": ["DFT, in supercells of 120 to 224 sites, with the screened hybrid HSE06, r²SCAN with 1/ε∞ of exact exchange (DD-r²SCAN), the middle-range hybrid HISS and plain r²SCAN. Each has its own band edges and its own curves, along the line between the two charges' minima. A small v is a vacancy. HSE06's levels passed their lab check, missing 55 measured ones, mostly in Si, Ge and GaN, by 0.13 eV on average (10% of the gap), while HISS's and r²SCAN's failed it. HSE06's differences within a host missed by 0.14 eV, nearly their own mean size, its only three in oxides were about 0.4 eV too shallow, and no gate oxide or silicon nitride was checked."], "members": [{"member": "Ga_In–v_In", "note": "It lies on site 2 of In's 2 kinds (6 O at a mean 2.19 Å in the crystal) and site 2 of In's 2 kinds (6 O at a mean 2.19 Å in the crystal). Its own record has further notes. The search for starts, in HSE06 or r²SCAN, met a state well under its own lowest Ga_In–v_In(+2), at this charge or another, in which the host had rearranged further or another defect had formed. That state wasn't taken as a start. The search for starts, in HSE06 or r²SCAN, met a state well under its own lowest Ga_In–v_In(+1), at this charge or another, in which the host had rearranged further or another defect had formed. That state wasn't taken as a start.", "HSE06": 0.57, "DD-r²SCAN": 1.1, "HISS": 1.11}, {"member": "Ga_In–N_O", "note": "It lies on site 2 of In's 2 kinds (6 O at a mean 2.19 Å in the crystal). Its own record has further notes. In Ga_In–N_O(+2), N has left its site.", "HSE06": 1.93, "DD-r²SCAN": 2.5, "HISS": 2.57, "r²SCAN": 1.11}, {"member": "Ga_In–Mg_In", "note": "It lies on site 1 of In's 2 kinds (6 O at a mean 2.18 Å in the crystal) and site 2 of In's 2 kinds (6 O at a mean 2.19 Å in the crystal). Its own record has further notes. It's outside the gap in r²SCAN. The search for starts, in HSE06 or r²SCAN, met a state well under its own lowest Ga_In–Mg_In(+2), at this charge or another, in which the host had rearranged further or another defect had formed. That state wasn't taken as a start. The search for starts, in HSE06 or r²SCAN, met a state well under its own lowest Ga_In–Mg_In(+1), at this charge or another, in which the host had rearranged further or another defect had formed. That state wasn't taken as a start.", "DD-r²SCAN": 0.7, "HISS": 0.63}, {"member": "Ga_In–Si_In", "note": "It lies on site 2 of In's 2 kinds (6 O at a mean 2.19 Å in the crystal) and site 2 of In's 2 kinds (6 O at a mean 2.19 Å in the crystal). Its own record has further notes. The search for starts, in HSE06 or r²SCAN, met a state well under its own lowest Ga_In–Si_In(+2), at this charge or another, in which the host had rearranged further or another defect had formed. That state wasn't taken as a start.", "HSE06": 0.7, "DD-r²SCAN": 1.27, "HISS": 1.22, "r²SCAN": 0.06}, {"member": "Ga_In–Ti_In", "note": "It lies on site 2 of In's 2 kinds (6 O at a mean 2.19 Å in the crystal) and site 2 of In's 2 kinds (6 O at a mean 2.19 Å in the crystal). Its own record has further notes. It's outside the gap in r²SCAN."}, {"member": "Ga_In–Mo_In", "note": "It lies on site 1 of In's 2 kinds (6 O at a mean 2.18 Å in the crystal) and site 2 of In's 2 kinds (6 O at a mean 2.19 Å in the crystal). Its own record has further notes. It's outside the gap in r²SCAN.", "HSE06": 2.44, "DD-r²SCAN": 2.76, "HISS": 2.74, "r²SCAN": 1.81}]}, {"quantity": "the mean of the two charges' relaxation energies, in eV", "methods_and_checks": ["DFT, in supercells of 120 to 224 sites, with the screened hybrid HSE06, r²SCAN with 1/ε∞ of exact exchange (DD-r²SCAN), the middle-range hybrid HISS and plain r²SCAN. Each has its own band edges and its own curves, along the line between the two charges' minima. A small v is a vacancy. These missed their lab check: 20 in HSE06, mostly in GaN, were too large by 0.17 eV on average (53% of their mean), as an offset and not a factor, though changes within a host were good to 28%."], "members": [{"member": "Ga_In–v_In", "note": "It lies on site 2 of In's 2 kinds (6 O at a mean 2.19 Å in the crystal) and site 2 of In's 2 kinds (6 O at a mean 2.19 Å in the crystal). Its own record has further notes.", "HSE06": 0.98, "DD-r²SCAN": 1.12, "HISS": 1.23}, {"member": "Ga_In–N_O", "note": "It lies on site 2 of In's 2 kinds (6 O at a mean 2.19 Å in the crystal). Its own record has further notes. In Ga_In–N_O(+2), N has left its site.", "HSE06": 1.4, "DD-r²SCAN": 1.49, "HISS": 1.56, "r²SCAN": 1.2}, {"member": "Ga_In–Mg_In", "note": "It lies on site 1 of In's 2 kinds (6 O at a mean 2.18 Å in the crystal) and site 2 of In's 2 kinds (6 O at a mean 2.19 Å in the crystal). Its own record has further notes. HSE06's, DD-r²SCAN's and HISS's rest on an extended curve.", "HSE06": 1.05, "DD-r²SCAN": 1.2, "HISS": 1.35}, {"member": "Ga_In–Si_In", "note": "It lies on site 2 of In's 2 kinds (6 O at a mean 2.19 Å in the crystal) and site 2 of In's 2 kinds (6 O at a mean 2.19 Å in the crystal). Its own record has further notes. r²SCAN's rests on an extended curve.", "HSE06": 1.27, "DD-r²SCAN": 1.29, "HISS": 1.4, "r²SCAN": 1.01}, {"member": "Ga_In–Ti_In", "note": "It lies on site 2 of In's 2 kinds (6 O at a mean 2.19 Å in the crystal) and site 2 of In's 2 kinds (6 O at a mean 2.19 Å in the crystal). Its own record has further notes. HSE06's, DD-r²SCAN's and r²SCAN's rest on an extended curve.", "HSE06": 1.31, "DD-r²SCAN": 1.34, "HISS": 1.41}, {"member": "Ga_In–Mo_In", "note": "It lies on site 1 of In's 2 kinds (6 O at a mean 2.18 Å in the crystal) and site 2 of In's 2 kinds (6 O at a mean 2.19 Å in the crystal). Its own record has further notes. HSE06's, DD-r²SCAN's and r²SCAN's rest on an extended curve.", "HSE06": 1.12, "DD-r²SCAN": 1.19, "HISS": 1.27}]}, {"quantity": "the classical barrier to capturing an electron, in eV, where the level is in the gap and the curves give one under 2.5", "methods_and_checks": ["DFT, in supercells of 120 to 224 sites, with the screened hybrid HSE06, r²SCAN with 1/ε∞ of exact exchange (DD-r²SCAN), the middle-range hybrid HISS and plain r²SCAN. Each has its own band edges and its own curves, along the line between the two charges' minima. A small v is a vacancy. These missed their lab check: half of 16 in HSE06 were 0.12 to 2.3 eV where the measured activation energy is under 0.09, so a high one doesn't show that the real capture is slow."], "members": [{"member": "Ga_In–v_In", "note": "It lies on site 2 of In's 2 kinds (6 O at a mean 2.19 Å in the crystal) and site 2 of In's 2 kinds (6 O at a mean 2.19 Å in the crystal). Its own record has further notes. HSE06's, DD-r²SCAN's and HISS's rest on an extended curve."}, {"member": "Ga_In–N_O", "note": "It lies on site 2 of In's 2 kinds (6 O at a mean 2.19 Å in the crystal). Its own record has further notes. In Ga_In–N_O(+2), N has left its site.", "DD-r²SCAN": 0.04, "HISS": 0.06}, {"member": "Ga_In–Mg_In", "note": "It lies on site 1 of In's 2 kinds (6 O at a mean 2.18 Å in the crystal) and site 2 of In's 2 kinds (6 O at a mean 2.19 Å in the crystal). Its own record has further notes. HSE06's, DD-r²SCAN's and HISS's rest on an extended curve."}, {"member": "Ga_In–Si_In", "note": "It lies on site 2 of In's 2 kinds (6 O at a mean 2.19 Å in the crystal) and site 2 of In's 2 kinds (6 O at a mean 2.19 Å in the crystal). Its own record has further notes. r²SCAN's rests on an extended curve.", "HSE06": 0.02, "r²SCAN": 0.03}, {"member": "Ga_In–Ti_In", "note": "It lies on site 2 of In's 2 kinds (6 O at a mean 2.19 Å in the crystal) and site 2 of In's 2 kinds (6 O at a mean 2.19 Å in the crystal). Its own record has further notes.", "HSE06": 0.06}, {"member": "Ga_In–Mo_In", "note": "It lies on site 1 of In's 2 kinds (6 O at a mean 2.18 Å in the crystal) and site 2 of In's 2 kinds (6 O at a mean 2.19 Å in the crystal). Its own record has further notes. HSE06's and DD-r²SCAN's rest on an extended curve.", "DD-r²SCAN": 0.04, "HISS": 0.04}]}, {"quantity": "the classical barrier to capturing a hole, in eV, where the level is in the gap and the curves give one under 2.5", "methods_and_checks": ["DFT, in supercells of 120 to 224 sites, with the screened hybrid HSE06, r²SCAN with 1/ε∞ of exact exchange (DD-r²SCAN), the middle-range hybrid HISS and plain r²SCAN. Each has its own band edges and its own curves, along the line between the two charges' minima. A small v is a vacancy. These missed their lab check: half of 16 in HSE06 were 0.12 to 2.3 eV where the measured activation energy is under 0.09, so a high one doesn't show that the real capture is slow."], "members": [{"member": "Ga_In–v_In", "note": "It lies on site 2 of In's 2 kinds (6 O at a mean 2.19 Å in the crystal) and site 2 of In's 2 kinds (6 O at a mean 2.19 Å in the crystal). Its own record has further notes. HSE06's rests on an extended curve.", "HSE06": 0.04, "DD-r²SCAN": 0.0, "HISS": 0.0}, {"member": "Ga_In–N_O", "note": "It lies on site 2 of In's 2 kinds (6 O at a mean 2.19 Å in the crystal). Its own record has further notes. In Ga_In–N_O(+2), N has left its site.", "HSE06": 0.07, "r²SCAN": 0.0}, {"member": "Ga_In–Mg_In", "note": "It lies on site 1 of In's 2 kinds (6 O at a mean 2.18 Å in the crystal) and site 2 of In's 2 kinds (6 O at a mean 2.19 Å in the crystal). Its own record has further notes. DD-r²SCAN's and HISS's rest on an extended curve.", "DD-r²SCAN": 0.03, "HISS": 0.08}, {"member": "Ga_In–Si_In", "note": "It lies on site 2 of In's 2 kinds (6 O at a mean 2.19 Å in the crystal) and site 2 of In's 2 kinds (6 O at a mean 2.19 Å in the crystal). Its own record has further notes. HSE06's and r²SCAN's rest on an extended curve.", "HSE06": 0.05, "DD-r²SCAN": 0.0, "HISS": 0.0}, {"member": "Ga_In–Ti_In", "note": "It lies on site 2 of In's 2 kinds (6 O at a mean 2.19 Å in the crystal) and site 2 of In's 2 kinds (6 O at a mean 2.19 Å in the crystal). Its own record has further notes. DD-r²SCAN's and HISS's rest on an extended curve.", "DD-r²SCAN": 0.03, "HISS": 0.07}, {"member": "Ga_In–Mo_In", "note": "It lies on site 1 of In's 2 kinds (6 O at a mean 2.18 Å in the crystal) and site 2 of In's 2 kinds (6 O at a mean 2.19 Å in the crystal). Its own record has further notes. HSE06's, DD-r²SCAN's and HISS's rest on an extended curve."}]}]}